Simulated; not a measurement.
{"formula": "HfPd", "space_group": "Pm-3m", "property": "phonon-limited electrical resistivity", "method": {"name": "An attempt at harmonic phonons and their coupling to the electrons by linear response in r²SCAN, without spin–orbit coupling", "program": "dft", "known_error": "In our tests, several metals that have been made had an imaginary phonon in PBEsol, and of the 48 that didn't, three had one in r²SCAN."}, "structure": {"cell": {"a": 3.309}, "sites": [["Hf", "1a", 0, 0, 0], ["Pd", "1b", 0.5, 0.5, 0.5]], "relaxed_in": "r²SCAN", "starting_structure": "a calculated one from the Open Quantum Materials Database"}, "values": {"resistivity_300K_microohm_cm": null}, "ground_state": {"method": "r²SCAN", "program": "dft", "energy_above_hull_meV_per_atom": 87, "magnetic_order": "none"}, "notes_on_the_results": {"notes": ["No value is given. In r²SCAN it has an imaginary harmonic phonon, of 6.1i meV at q = (0.33, 0.33, 0.33) in the reciprocal axes of the cell that is given. The crystal may distort, or be held by its atoms' own motion, or the functional may be wrong. In that phonon, Pd has 91% of the atoms' mean square displacement. Of the mean square motion between Pd and its nearest neighbours (Hf), 20% is along the bonds and the rest across them.", "The remaining notes are on the crystal's structure and ground state.", "The crystal lies 87 meV per atom above another structure of this formula, one built by analogy in space group Cmcm."]}, "run_times": {"this_property": ["r²SCAN single point (2 atoms, 256 k-points): 2 s on 4 vCPUs (AMD EPYC).", "r²SCAN relaxation, 2 runs (2 atoms): 8 s (2,916 k-points, 3 steps) and 11 s (5,488 k-points, 2 steps) on 4 vCPUs (Intel Xeon).", "r²SCAN DFPT electron–phonon coupling with its ground state, Boltzmann resistivity and Eliashberg equations, stopped early after an imaginary phonon (2 atoms, 1,458 k-points, 54-point q-mesh): 80 s on 16 vCPUs (Intel Xeon).", "Together these used 23 vCPU-minutes."]}}